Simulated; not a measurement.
{"formula": "V2MnB2", "space_group": "Immm", "property": "magnetocrystalline anisotropy and orbital moments", "method": {"name": "r²SCAN with spin–orbit coupling, in the projected form, by second variation, summed by tetrahedra", "program": "dft", "known_error": "On 20 ferromagnetic metals in our tests, given their measured structures and orders, it had the measured easy direction for 16 and the anisotropy constant within a factor of two for 10, but another order can reverse its sign. r²SCAN has no unique form for spins that can tilt. On 60 random magnets with small cells, in the DFT code but with smearing, older PAW data and coarser k-meshes, the spin–orbit part in its multicollinear form, which we trust less, differed from the projected form's by a median of 21%, and had the other sign for 6. In the projected form, second variation came within 10% of self-consistent runs for 56 of the 58 of those that had both."}, "notes": ["The anisotropy is for 0 K, and includes the dipolar energy. We haven't tested the orbital moments against measurements.", "The remaining notes are on the crystal's structure and ground state.", "r²SCAN can give a metal moments that are too large, or that the real one lacks, and can choose the wrong order."], "structure": {"cell": {"a": 3.086, "b": 4.574, "c": 6.766}, "sites": [["V", "4i", 0, 0, 0.2907], ["Mn", "2b", 0, 0.5, 0.5], ["B", "4g", 0, 0.3099, 0]], "relaxed_in": "r²SCAN", "starting_structure": "a guess, made by putting other elements into a known structure and scaling its cell"}, "values": {"anisotropy_constant_MJ_per_m3": 0.22, "anisotropy_energy_meV_per_magnetic_atom": 0.066, "easy_axis": "a", "direction_is_clear_of_the_k_point_error": true, "orbital_moments_μB": {"spins along a": {"Mn": 0.008}, "spins along c": {"Mn": 0.002}}}, "ground_state": {"method": "r²SCAN", "program": "dft", "energy_above_hull_meV_per_atom": 118, "magnetic_order": "antiferromagnetic"}, "notes_on_the_results": {"notes": ["In the calculated order, spins are parallel out to 3.09 Å, and opposed in all of the Mn–Mn pairs at 4.37 Å and in none at 4.57 Å. The real crystal's pattern can be another.", "Spin–orbit coupling is added to the collinear state by second variation. In r²SCAN the spin moments within atomic spheres are V ±0.37, Mn ±1.81, B ±0.04 μB. The magnetic atoms are taken to be those of Mn.", "The easiest direction is a. Spins along c cost 0.066 meV per magnetic atom more, and along b, the hardest, 0.068. The barrier between the first two is K = 0.221 MJ/m³, to within about 0.013 from the k-points and how they are summed.", "In meV per magnetic atom, the energy along c less that along a is made of +0.0255 from spin–orbit coupling in second variation with smearing, +0.0048 from removing the smearing and +0.0356 from the dipolar fields between the atoms (without a sample's shape). Half the change in each element's spin–orbit energy is V −0.0043, Mn +0.0294, B +0.0002. That splits what two elements cause together equally between them, and would add up to the first part if second order were exact.", "Orbital moments are means over a site's atoms, projected on orthogonalised (Löwdin) atomic orbitals, in second variation, and positive where parallel to the atom's spin.", "The dipolar part is summed over the spin density of the run without spin–orbit coupling. It leaves out each atom's field on itself, taking an atom to be all the points that lie nearest to it. With touching spheres as the atoms, it would be +0.0332 meV per magnetic atom, in place of +0.0356.", "In its projected form, r²SCAN sees the spin density only along the direction that is being tested, so a tilt of the spins away from that direction has no exchange field.", "The finest k-mesh has 3,456 points. The directions' energies are summed on it by tetrahedra, which have no smearing but converge more slowly with the k-mesh. The density, the spin and orbital moments and the elements' shares have a Gaussian smearing of 0.1 eV. The PAW data and the cutoff, of 528 eV, are the defaults of the DFT code.", "The remaining notes are on the crystal's structure and ground state.", "Another structure of this formula, one from Alexandria in space group P4/mbm, lies 71 meV per atom below the crystal."]}, "run_times": {"this_property": ["r²SCAN single point (10 atoms, 432 k-points, spin-polarised): 21 s on 4 vCPUs (Intel Xeon).", "NumPy and SciPy, dipolar sum over the spin density: 4 s on 4 vCPUs (Intel Xeon).", "r²SCAN single point with force-theorem magnetic anisotropy, continued from the converged state (10 atoms, 432 k-points, 3,456-point k-mesh for the non-self-consistent bands, spin-polarised): 4.3 min on 4 vCPUs (Intel Xeon).", "Together these used 19 vCPU-minutes."]}}